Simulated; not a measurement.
{"formula": "Ba6SbB3S12", "space_group": "P2_1/c", "property": "relaxed structure and ground state", "method": {"name": "vdW-DF-cx", "program": "VASP 6.6.1", "in_general": "The crystal is relaxed with density functional theory in VASP, a plane-wave PAW code, using vdW-DF-cx, a nonlocal van der Waals functional, with spin. DFT starts from a learned potential's guess (PET-MAD or PET-OMat) where that lies near the starting structure, and from the starting structure too where the guess goes far. A few collinear magnetic orders are tried wherever a moment survives, and the relaxation keeps the starting symmetry unless such an order lowers it. All this is at 0 K, for perfectly ordered crystals, without zero-point energy, spin–orbit coupling or a Hubbard U. VASP gives the energies, forces and stresses, and our own optimiser moves the atoms and the cell, with the stress corrected for the finite cutoff."}, "values": {"volume_Å3_per_atom": 24.7, "density_g_per_cm3": 4.16, "formation_energy_eV_per_atom": -1.513, "band_gap_eV": 2.44, "least_direct_gap_eV": 2.46, "magnetic_order": "none"}, "structure": {"cell": {"a": 12.793, "b": 20.946, "c": 8.273, "beta": 101.33}, "sites": [["Ba", "4e", 0.0126, 0.1592, 0.373], ["Ba", "4e", 0.1091, 0.6318, 0.6591], ["Ba", "4e", 0.2646, 0.0828, 0.0622], ["Ba", "4e", 0.271, 0.0137, 0.5513], ["Ba", "4e", 0.3675, 0.6376, 0.4061], ["Ba", "4e", 0.4836, 0.6674, 0.9729], ["Sb", "4e", 0.262, 0.2515, 0.2385], ["B", "4e", 0.0574, 0.0059, 0.7695], ["B", "4e", 0.234, 0.7196, 0.0299], ["B", "4e", 0.4706, 0.5324, 0.7337], ["S", "4e", 0.0794, 0.0196, 0.2396], ["S", "4e", 0.0942, 0.0864, 0.712], ["S", "4e", 0.1134, 0.2049, 0.0346], ["S", "4e", 0.1268, 0.7398, 0.3944], ["S", "4e", 0.1673, 0.5482, 0.3487], ["S", "4e", 0.2304, 0.6329, 0.034], ["S", "4e", 0.2645, 0.1548, 0.4228], ["S", "4e", 0.334, 0.5575, 0.7312], ["S", "4e", 0.3426, 0.7387, 0.6646], ["S", "4e", 0.4116, 0.2059, 0.1253], ["S", "4e", 0.4341, 0.4093, 0.3157], ["S", "4e", 0.4948, 0.5494, 0.204]], "relaxed_in": "vdW-DF-cx", "starting_structure": "a measured one from the Crystallography Open Database", "before_relaxation": {"space_group": "P2_1/c", "cell": {"a": 12.925, "b": 21.139, "c": 8.419, "beta": 101.74}, "sites": [["Ba", "4e", 0.0126, 0.159, 0.3737], ["Ba", "4e", 0.1091, 0.6313, 0.6559], ["Ba", "4e", 0.2638, 0.0829, 0.0563], ["Ba", "4e", 0.2687, 0.0124, 0.5466], ["Ba", "4e", 0.3694, 0.6373, 0.403], ["Ba", "4e", 0.4865, 0.667, 0.9672], ["Sb", "4e", 0.2602, 0.2471, 0.2368], ["B", "4e", 0.0562, 0.0051, 0.7679], ["B", "4e", 0.2359, 0.7206, 0.0245], ["B", "4e", 0.4715, 0.5309, 0.734], ["S", "4e", 0.0785, 0.0196, 0.2357], ["S", "4e", 0.0914, 0.0843, 0.7092], ["S", "4e", 0.1116, 0.2049, 0.0375], ["S", "4e", 0.1332, 0.7378, 0.3924], ["S", "4e", 0.1647, 0.5492, 0.3426], ["S", "4e", 0.2311, 0.6351, 0.0287], ["S", "4e", 0.2633, 0.1532, 0.4149], ["S", "4e", 0.3364, 0.5559, 0.7263], ["S", "4e", 0.3461, 0.7396, 0.6566], ["S", "4e", 0.4083, 0.2063, 0.1268], ["S", "4e", 0.4335, 0.4127, 0.3144], ["S", "4e", 0.4939, 0.5497, 0.2012]]}}, "measured": ["The calculation began from the structure of COD 4342932 (Li et al., Inorganic Chemistry, 2015, doi:10.1021/acs.inorgchem.5b00189)."], "notes_on_the_results": {"notes": ["Relaxed Ba₆SbB₃S₁₂: space group P2_1/c, 88 atoms in the primitive cell, 24.70 Å³ per atom, 4.16 g/cm³", "Neighbours: Ba1 and Ba2 have 9 S at 3.06 to 3.73 Å [more S from 4.37 Å]. Ba3 and Ba6 have 9 S at 3.11 to 3.45 Å. Ba4 has 8 S at 3.11 to 3.28 Å [1 more S at 4.06 Å]. Ba5 has 9 S (8 at 3.07 to 3.27 and 1 at 3.74 Å). Sb has 4 S (2 at 2.48, 1 at 2.53 and 1 at 3.27 Å) [SbS₃ trigonal pyramid; 2 more S at 3.50 to 3.51 Å]. B1, B2 and B3 have 3 S at 1.80 to 1.84 Å. S1, S2, S11 and S12 have 1 B at 1.82 to 1.84 Å and 4 Ba at 3.11 to 3.37 Å. S3 and S10 have 1 Sb at 2.48 Å and 4 Ba at 3.15 to 3.44 Å. S4, S5, S6 and S8 have 1 B at 1.80 to 1.82 Å and 5 Ba at 3.06 to 3.74 Å. S7 has 2 Sb at 2.53 and 3.27 Å and 4 Ba at 3.14 to 3.34 Å. S9 has 1 B at 1.82 Å and 5 Ba (4 at 3.07 to 3.28 and 1 at 3.73 Å). The shortest Ba–B distance is 3.44 Å and Ba–Sb 3.83 Å.", "Formation energy: −1.513 eV per atom, from bcc Ba (space group Im-3m), rhombohedral Sb (space group R-3m), α-rhombohedral B (space group R-3m) and orthorhombic S₈ (space group Fddd).", "Magnetism: no moments survive from a start with parallel spins.", "Band gap (vdW-DF-cx): 2.44 eV, indirect, from a point near k = (0.25, 0.08, −0.46) to the zone-boundary point k = (0.5, 0, 0). The least direct gap is 2.46 eV, at a point near k = (0.15, 0.01, −0.15). Here k is in the reciprocal axes of the conventional cell."]}, "run_times": {"this_calculation": ["The learned potential PET-MAD, first guess at the structure, which DFT may not use (88 atoms): 20 s on 4 vCPUs (AMD EPYC).", "VASP, vdW-DF-cx single point, 2 runs (88 atoms): 22 min (4 k-points, spin-polarised, light settings) and 50 min (12 k-points) on 32 vCPUs (AMD EPYC).", "The learned potential PET-OMat, finite-difference Hessian to precondition DFT's relaxation (88 atoms): 43 s on 4 vCPUs (AMD EPYC).", "VASP, vdW-DF-cx relaxation (88 atoms, 4 k-points, 6 steps): 97 min on 32 vCPUs (AMD EPYC).", "VASP, vdW-DF-cx single point with band energies (88 atoms, 6 k-points, bands at 125 k-points): 8.8 h on 32 vCPUs (AMD EPYC).", "Together these used 371 vCPU-hours."]}}